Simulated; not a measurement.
{"formula": "C15H14ClN5O4", "space_group": "C2/c", "property": "spin–orbit splittings at the band edges", "method": {"name": "r²SCAN with spin–orbit coupling", "program": "dft", "known_error": "In our tests on 11 semiconductors with no atom heavier than tellurium, r²SCAN's split-off energies were typically 5% under the measured ones (in Carrier and Wei, arXiv:cond-mat/0403409), while its gaps are usually too narrow, and its spin splittings have had only one test against measurement (Sakano et al., arXiv:1205.3005)."}, "notes": ["The bands, and so the gap, were made self-consistent with spin–orbit coupling, with no atom moved.", "The crystal has an inversion, which with time reversal keeps every level twofold, so no band's spins are split.", "Coordinates of k are in the reciprocal axes of the conventional cell.", "The remaining notes are on the crystal's structure and ground state.", "In a crystal of molecules, the gap in r²SCAN+rVV10 was typically 35 to 45% narrower than by G₀W₀ in our tests."], "values": {"r²SCAN_gap_without_the_coupling_eV": 2.78, "r²SCAN_gap_with_the_coupling_eV": 2.78, "valence_top_at": "near k = (0.5, 0, 0.21)", "conduction_bottom_at": "near k = (0.5, 0.17, 0)", "valence_spin_splitting_meV": 0, "valence_spin_splitting_coefficient_α_eV_Å": 0, "conduction_spin_splitting_meV": 0, "conduction_spin_splitting_coefficient_α_eV_Å": 0}, "structure": {"cell": {"a": 10.505, "b": 19.298, "c": 7.609, "beta": 108.02}, "sites": [["C", "4e", 0, 0.2192, 0.25], ["C", "8f", 0.0939, 0.112, 0.1941], ["C", "8f", 0.0938, 0.1841, 0.1907], ["C", "8f", 0.1559, 0.105, 0.6891], ["C", "8f", 0.1528, 0.4134, 0.4102], ["C", "8f", 0.1759, 0.4838, 0.4076], ["C", "8f", 0.2129, 0.006, 0.1421], ["C", "8f", 0.239, 0.3676, 0.3616], ["H", "4e", 0, 0.0237, 0.25], ["H", "4e", 0, 0.2754, 0.25], ["H", "8f", 0.069, 0.3942, 0.4508], ["H", "8f", 0.0883, 0.1392, 0.7297], ["H", "8f", 0.1116, 0.4785, 0.9439], ["H", "8f", 0.1682, 0.2109, 0.1447], ["H", "8f", 0.2263, 0.312, 0.3645], ["H", "8f", 0.2585, 0.1071, 0.1138], ["O", "8f", 0.0794, 0.3517, 0.9008], ["O", "8f", 0.0887, 0.2656, 0.6838], ["N", "4e", 0, 0.0776, 0.25], ["N", "8f", 0.1305, 0.0371, 0.6904], ["N", "8f", 0.1882, 0.0766, 0.1421], ["Cl", "4e", 0, 0.6921, 0.25]], "relaxed_in": "r²SCAN+rVV10", "starting_structure": "a measured one from the Crystallography Open Database"}, "ground_state": {"method": "r²SCAN+rVV10", "program": "dft", "energy_above_hull_meV_per_atom": 416, "magnetic_order": "none"}, "notes_on_the_results": {"notes": ["Without the coupling, neither edge is a threefold level that lies clear of the other bands, so no split-off energy is given.", "The remaining notes are on the crystal's structure and ground state.", "Its volume ends 6% smaller than in the measured structure from which it began. The calculation leaves out thermal and zero-point expansion."]}, "run_times": {"this_property": ["r²SCAN single point, 2 runs (78 atoms): 17 s (20 k-points) and 42 s (48 k-points) on 16 vCPUs (Intel Xeon).", "r²SCAN single point with band energies, 2 runs (78 atoms, 20 k-points): 18 s (bands at 12 k-points) and 35 s (bands at 47 k-points) on 16 vCPUs (Intel Xeon).", "r²SCAN+SOC single point with band energies (78 atoms, 20 k-points, with a search for the band edges over many further k-points): 52 s on 16 vCPUs (Intel Xeon).", "Together these used 44 vCPU-minutes."]}}